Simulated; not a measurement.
{"formula": "CaLa3Rh8", "space_group": "R3m", "property": "plasma frequency and Fermi velocity", "method": {"name": "r²SCAN", "program": "The DFT code and BoltzTraP2 26.3.1", "known_error": "In our tests on 28 metals, its plasma frequencies missed the measured ones by 13% in the median and were mostly too high, most of all in the magnets Fe and FeSn, at 1.7 and 2.6 times the measured."}, "notes": ["BoltzTraP2 interpolated the bands from 663 irreducible k-points. The sums over the Fermi surface are at 300 K, without spin–orbit coupling. The plasma frequency is Drude's, unscreened. All electrons are taken to have one mean free path λ, which isn't calculated. Correlations that make electrons heavier are left out."], "structure": {"cell": {"a": 5.388, "c": 26.419}, "sites": [["Ca", "3a", 0, 0, 0], ["La", "3a", 0, 0, 0.1236], ["La", "3a", 0, 0, 0.5016], ["La", "3a", 0, 0, 0.6279], ["Rh", "3a", 0, 0, 0.3133], ["Rh", "3a", 0, 0, 0.8132], ["Rh", "9b", 0.1662, 0.8338, 0.3961], ["Rh", "9b", 0.1668, 0.8332, 0.897]], "relaxed_in": "r²SCAN", "starting_structure": "a calculated one from the Alexandria database"}, "values": {"plasma_frequency_eV": 3.67, "rms_fermi_velocity_1e5_m_per_s": 4.11, "resistivity_times_mean_free_path_1e-16_ohm_m2": 15.9, "lowest_plasma_frequency_eV": 3.4, "highest_plasma_frequency_eV": 3.8, "resistivity_times_mean_free_path_along_best_axis_1e-16_ohm_m2": 15.0, "resistivity_times_mean_free_path_along_worst_axis_1e-16_ohm_m2": 18.0}, "ground_state": {"method": "r²SCAN", "program": "dft", "energy_above_hull_meV_per_atom": 0, "magnetic_order": "none"}, "notes_on_the_results": {"notes": ["The plasma frequency is 3.80 eV in the ab plane and 3.40 along c, with a root mean square of 3.67. On their own k-mesh, these sums have 0.56 states per eV and atom at the Fermi level.", "The resistivity times λ is 15.0 × 10⁻¹⁶ Ω m² in the ab plane and 18.0 along c, with a harmonic mean of 15.9."]}, "run_times": {"this_property": ["r²SCAN single point with band energies (12 atoms, 242 k-points, bands at 48 k-points): 41 s on 4 vCPUs (AMD EPYC).", "r²SCAN single point with band energies, 6 runs (12 atoms, 242 k-points): from 22 s (bands at 98 k-points) to 81 s (bands at 663 k-points) on 16 vCPUs (AMD EPYC), summing to 4.6 min.", "BoltzTraP2, band interpolation and Boltzmann transport, 4 runs (12 atoms, 8 bands): from 3 s (48 irreducible k-points) to 7 s (663 irreducible k-points) on 4 vCPUs (AMD EPYC), summing to 16 s.", "Together these used 77 vCPU-minutes."]}}